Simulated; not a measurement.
{"formula": "MgZnS2", "space_group": "P-4m2", "property": "self-trapping of a carrier as a small polaron", "of": {"carrier": "electron"}, "method": {"name": "r²SCAN supercell at one k-point, searched from several distortions in PBEsol, with the carrier's self-interaction avoided by taking its energy from an orbital of the distorted, neutral cell and its forces from a run with a twentieth of it", "program": "VASP 6.6.1, with our DFT code for the permittivities", "known_error": "In 34 cases in oxides and halides, of which only three were free holes, it agreed with measurement on whether a carrier traps itself."}, "notes": ["A starting distortion around a single atom was calculated for Zn, and for no other element.", "The remaining notes are on the crystal's structure and ground state.", "The gap in r²SCAN is typically 20 to 30% too narrow, by our tests."], "values": {"trapping_energy_eV": 0.0}, "structure": {"cell": {"a": 3.901, "c": 5.545}, "sites": [["Mg", "1a", 0, 0, 0], ["Zn", "1c", 0.5, 0.5, 0.5], ["S", "2g", 0, 0.5, 0.2626]], "relaxed_in": "r²SCAN", "starting_structure": "a calculated one from the Materials Project"}, "ground_state": {"method": "r²SCAN", "program": "our DFT code", "energy_above_hull_meV_per_atom": 31, "magnetic_order": "none"}, "notes_on_the_results": {"notes": ["The supercell has 48 atoms, and its images lie 10.3 Å apart. In that cell, at one mean-value k-point, away from Γ, VASP relaxed two starting distortions with PBEsol, in which none bound the electron, and then the likeliest of them with r²SCAN. In r²SCAN, at that k-point, the undistorted cell's lowest empty orbital is 51% on S and 47% on Zn, counting only what lies within spheres about the atoms, which would miss much of it if it is s-like.", "No self-trapped electron was found. From the likeliest starting structure it spread too far to count as localised in both functionals, even when the forces that it exerts on the atoms were artificially increased. So the trapping energy is given as 0. A large polaron, wider than the cell, isn't ruled out."]}, "run_times": {"this_property": ["Our DFT code, r²SCAN single point (4 atoms, 96 k-points): 4 s on 4 vCPUs (AMD EPYC).", "Our DFT code, r²SCAN DFPT Γ-point phonons, permittivity and Born charges with their ground state (4 atoms, 96 k-points, further k-points of its own for the field's response): 24 s on 4 vCPUs (Intel Xeon 6975P-C)."]}}